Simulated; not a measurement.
{"formula": "BeZnGe2As4", "space_group": "I-4", "property": "dielectric response", "method": {"name": "r²SCAN perturbation theory, at 0 K", "program": "dft", "known_error": "In our tests against measurements, in r²SCAN, electronic permittivities of main-group and closed-shell compounds were typically 4% too high (65 crystals), and static ones under 20 were 4% off (85, mostly measured at room temperature)."}, "notes": ["In our tests on crystals that have gaps under 1.5 eV and no Pb or Bi, the electronic permittivity was up to 40% off.", "The indices and the reflectance, at normal incidence, hold well below the gap and above the vibrations, and the polarisability is by Clausius and Mossotti's relation. A single permittivity is a mean over directions, and the single index and the reflectance follow from the mean electronic permittivity. The principal indices are listed lowest first, and the birefringence is their spread.", "Tensors have x along a and y in the plane of a and b, and a Born tensor is that of the atom at its site's listed position, with a row for each direction of the field. An element's sites are numbered in the structure's order.", "The listed frequencies are harmonic, at Γ and transverse, with each degenerate set given once. Stability away from Γ wasn't calculated.", "The static permittivity is for a cell that keeps its shape, so it leaves out any part from a piezoelectric strain."], "caution": "Some of these results are doubtful; see the notes after them.", "structure": {"cell": {"a": 5.53, "c": 11.049}, "sites": [["Be", "2a", 0, 0, 0], ["Zn", "2c", 0, 0.5, 0.25], ["Ge", "2b", 0, 0, 0.5], ["Ge", "2d", 0, 0.5, 0.75], ["As", "8g", 0.2363, 0.2369, 0.12]], "relaxed_in": "r²SCAN", "starting_structure": "a calculated one from the Open Quantum Materials Database"}, "values": {"static_permittivity": 13.5, "electronic_permittivity": 12.2, "ionic_permittivity": 1.31, "refractive_index": 3.49, "principal_refractive_indices": [3.476, 3.476, 3.509], "birefringence": 0.033, "reflectance_below_the_gap": 0.307, "electronic_polarisability_Å3_per_formula_unit": 31.8, "static_permittivity_tensor": [[13.4, 0, 0], [0, 13.4, 0], [0, 0, 13.7]], "electronic_permittivity_tensor": [[12.1, 0, 0], [0, 12.1, 0], [0, 0, 12.3]], "born_charges_e": [{"site": "Be", "mean": 1.12, "tensor": [[1.19, 0.24, 0], [-0.24, 1.19, 0], [0, 0, 0.99]]}, {"site": "Zn", "mean": 1.6, "tensor": [[1.59, -0.21, 0], [0.21, 1.59, 0], [0, 0, 1.62]]}, {"site": "Ge1", "mean": 1.89, "tensor": [[1.89, -0.22, 0], [0.22, 1.89, 0], [0, 0, 1.88]]}, {"site": "Ge2", "mean": 1.75, "tensor": [[1.66, 0.5, 0], [-0.5, 1.66, 0], [0, 0, 1.94]]}, {"site": "As", "mean": -1.59, "tensor": [[-1.46, -0.17, -0.06], [-0.01, -1.71, -0.25], [0.02, -0.4, -1.61]]}], "infrared_active_frequencies_cm-1": [90, 108, 125, 140, 221, 246, 258, 258, 273, 276, 474, 508], "permittivity_that_each_adds": [0.04, 0.01, 0.07, 0.07, 0.12, 0.1, 0.14, 0.03, 0.39, 0.06, 0.2, 0.06], "other_optical_frequencies_cm-1": [190, 202, 222], "highest_polar_longitudinal_frequency_cm-1": 512}, "ground_state": {"method": "r²SCAN", "program": "dft", "energy_above_hull_meV_per_atom": 9, "magnetic_order": "none"}, "notes_on_the_results": {"notes": ["The k-mesh may be coarse for the vibrations. It wasn't refined further, since a small error in their forces would change the static permittivity by under 4%.", "The least direct gap is only 1.18 eV in r²SCAN, whose gaps are usually too narrow, so the electronic permittivity and the figures that follow from it may be too large. In our tests r²SCAN's ε∞ was 7% above measurement in GaAs, but 29% in Cu₂O, whose band edge has d states.", "Of the 1.31 that the ions add to the mean permittivity, 0.39 comes from the vibration at 273 cm⁻¹ (kinetic energy 53% Ge and 43% As), 0.20 from that at 474 cm⁻¹ (93% Be) and 0.14 from that at 258 cm⁻¹ (56% As and 36% Ge). The lowest vibration that adds 0.1 or more is at 221 cm⁻¹ (46% Zn, 38% As and 14% Ge), and adds 0.12. The polar vibrations' mean frequency, weighted by what each adds and taken over inverse squares, is 237 cm⁻¹. That leaves out those under 125 cm⁻¹, which together add only 0.05.", "The lowest optical vibration's kinetic energy is 52% As, 25% Ge and 22% Zn, and the highest one's 92% Be.", "The remaining notes are on the crystal's structure and ground state.", "At its size, the gap in r²SCAN is typically 20 to 40% too narrow, by our tests, and can be under half the real one."]}, "run_times": {"this_property": ["r²SCAN DFPT Γ-point phonons, permittivity and Born charges with their ground state (8 atoms, 128 k-points, 432-point k-mesh for the density and further k-points of its own for the field's response): 2.1 min on 16 vCPUs (AMD EPYC)."]}}